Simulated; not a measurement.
{"formula": "KVTeO6", "space_group": "P-31c", "property": "spin–orbit splittings at the band edges", "method": {"name": "r²SCAN with spin–orbit coupling", "program": "dft", "known_error": "In our tests on 11 semiconductors with no atom heavier than tellurium, r²SCAN's split-off energies were typically 5% under the measured ones (in Carrier and Wei, arXiv:cond-mat/0403409), while its gaps are usually too narrow, and its spin splittings have had only one test against measurement (Sakano et al., arXiv:1205.3005)."}, "notes": ["The bands, and so the gap, were made self-consistent with spin–orbit coupling, with no atom moved.", "The crystal has an inversion, which with time reversal keeps every level twofold, so no band's spins are split.", "The remaining notes are on the crystal's structure and ground state.", "The gap in r²SCAN is typically 20 to 30% too narrow, by our tests."], "values": {"r²SCAN_gap_without_the_coupling_eV": 1.89, "r²SCAN_gap_with_the_coupling_eV": 1.89, "valence_top_at": "M", "conduction_bottom_at": "Γ", "valence_spin_splitting_meV": 0, "valence_spin_splitting_coefficient_α_eV_Å": 0, "conduction_spin_splitting_meV": 0, "conduction_spin_splitting_coefficient_α_eV_Å": 0}, "structure": {"cell": {"a": 5.109, "c": 11.887}, "sites": [["K", "2b", 0, 0, 0], ["V", "2c", "1/3", "2/3", 0.25], ["Te", "2d", "2/3", "1/3", 0.25], ["O", "12i", 0.007, 0.3954, 0.1597]], "relaxed_in": "r²SCAN", "starting_structure": "a calculated one from the Alexandria database"}, "ground_state": {"method": "r²SCAN", "program": "dft", "energy_above_hull_meV_per_atom": 56, "magnetic_order": "none"}, "notes_on_the_results": {"notes": ["Without the coupling, neither edge is a threefold level that lies clear of the other bands, so no split-off energy is given.", "The remaining notes are on the crystal's structure and ground state.", "The crystal lies 56 meV per atom above another structure of this formula, one from our own calculations in space group Ima2."]}, "run_times": {"this_property": ["r²SCAN+SOC single point with band energies (18 atoms, 48 k-points, with a search for the band edges over many further k-points): 26 s on 16 vCPUs (Intel Xeon)."]}}